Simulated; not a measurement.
{"formula": "HfNi5", "space_group": "F-43m", "property": "Raman spectrum", "method": {"name": "harmonic modes at Γ, from force constants by displacements in r²SCAN", "program": "The DFT code, with our own scripts for the modes and their symmetries", "known_error": "In our tests on 8 metals, half of 23 measured Raman lines were met within 2.1%, but three were 13 to 15% off."}, "notes": ["The lines' areas aren't calculated.", "Scattering by magnons is left out.", "The k-points can move a metal's low modes far: in our tests a denser mesh raised one by half in one metal, and made a large imaginary one real in another.", "The values leave out spin–orbit coupling.", "The remaining notes are on the crystal's structure and ground state.", "r²SCAN can give a metal moments that are too large, or that the real one lacks, and can choose the wrong order."], "caution": "Some of these results are doubtful; see the notes after them.", "values": {"lines_allowed_by_symmetry": 5, "strongest_line_cm-1": null, "strongest_line_percent_of_area": null, "strongest_line_efficiency_1e-9_per_cm_per_sr": null, "total_efficiency_1e-9_per_cm_per_sr": null, "lines": [{"frequency_cm-1": 143, "symmetry": "T2", "kinetic_energy_and_motion": "Ni 100%"}, {"frequency_cm-1": 151, "symmetry": "T2", "kinetic_energy_and_motion": "Hf 61%, Ni 39%"}, {"frequency_cm-1": 248, "symmetry": "E", "kinetic_energy_and_motion": "Ni 100%"}, {"frequency_cm-1": 308, "symmetry": "T2", "kinetic_energy_and_motion": "Ni 99%"}, {"frequency_cm-1": 410, "symmetry": "A1", "kinetic_energy_and_motion": "Ni 100%"}], "optical_modes_by_where_symmetry_allows_them": {"Raman": "A1 + E", "Raman and infrared": "3T2", "neither Raman nor infrared": "T1"}}, "structure": {"cell": {"a": 6.618}, "sites": [["Hf", "4a", 0, 0, 0], ["Ni", "4c", 0.25, 0.25, 0.25], ["Ni", "16e", 0.6237, 0.6237, 0.6237]], "relaxed_in": "r²SCAN", "starting_structure": "a calculated one from the Materials Project"}, "ground_state": {"method": "r²SCAN", "program": "dft", "energy_above_hull_meV_per_atom": 19, "magnetic_order": "ferromagnetic"}, "notes_on_the_results": {"notes": ["In r²SCAN the crystal has no gap, so any laser would be in resonance.", "A separate calculation of its harmonic spectrum, by frozen waves, found no imaginary mode at its own wavevectors.", "The remaining notes are on the crystal's structure and ground state.", "Learned potentials relaxed some other structures of this formula and put them higher, and DFT didn't calculate them, so one may still be lower."]}, "run_times": {"this_property": ["r²SCAN finite-difference Γ-point phonons with their ground state (6 atoms, 11×11×11 k-mesh, spin-polarised): 3.0 min on 16 vCPUs (AMD EPYC)."]}}